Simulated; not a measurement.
{"material": "amorphous MgAl₂O₄", "defect": "interstitial N", "method": "These results are calculated by density functional theory, in the hybrid HSE06 unless a key names another functional. The film is modelled by 6 periodic cells, with no surface, which were chosen from 8 for a low energy and a wide gap. First the learned potential PET-MAD-S 1.6 quenched them from the melt at about 60 K/ps, with springs to keep hot anions from pairing. r²SCAN then aged each by keeping whichever of over 100 local disturbances lowered it, and r²SCAN+rVV10 relaxed it to zero stress. Plain r²SCAN then relaxed its atoms once more. Each site is a random hollow of a cell. The film only relaxes about the defect, and isn't melted or annealed with it, so an impurity that was there during growth may be bonded otherwise. The search can move the defect by a bond or more, and to another place at each charge. Our plane-wave PAW DFT code relaxed each charge at fixed volume and spin, first in r²SCAN (500 eV) from distorted starts and from the neighbouring charges' structures, and then in HSE06 (450 eV) from the best of those, at the k-point (¼, ¼, ¼), with Γ too for the band edges. Spin–orbit coupling and zero-point motion are left out. Charged cells have Kumagai and Oba's correction, and vertical levels that of Gake et al., both in our own code, with the film's dielectric constants from perturbation theory in r²SCAN, at Γ in one to three of its cells. A carrier that is trapped away from the defect gets a point charge of its own, even in a neutral cell. Where such a neutral has one pair and no spin, the defect's point charge is shifted by the dipole of the ions' moves. With a distant carrier the correction is rough, and can be off by more than the error stated below.", "known_error": "In our tests, mostly on vacancies, H and main-group guests in oxides and nitrides, a site's thermodynamic level in HSE06 moved by 0.05 eV in VASP at the same structures (root mean square), by 0.2 in a cell four times as large, and by 0.2 with 60% more starts, which moved a mean of six sites by 0.1. Most hardly moved, and a few by 1 eV or more. Those starts moved HSE06's vertical levels by 0.4 eV, and formation energies in both HSE06 and r²SCAN by 0.2, apart from two sites in Si₃N₄. Where we compared them, HSE06's gaps of such cells lay from about 1.5 eV under measured ones (SiO₂ and AlN) to about 1 over (Nb₂O₅), so whether a level near an edge is in a real film's gap isn't settled.", "check_against_measurements": "In HSE06, eleven vertical levels in amorphous oxides were 0.9 eV from measured absorption, photoemission and detrapping energies (root mean square), which misses our bar of 0.6, though an absorption also has the attraction that these leave out. The error in a change was 1.2 eV, against 2.1 for predicting none. HSE06's thermodynamic levels in two silicate glasses failed against redox potentials in melts: under 80% of pairs were in order, and changes were worse than predicting none. A melt compensates each charge and these cells don't, and the errors follow the defect's charge, by about 1 eV for each unit.", "definitions": "A level is the Fermi level at which two relaxed charges are equal in energy, whatever barrier lies between them. A vertical level keeps the atoms of its first charge, and has no attraction between electron and hole. Each method's edges are its own highest filled and lowest empty levels of the same cell with nothing added. They can be tail states, and they and the film's own traps can lie on the miscoordinated atoms that a fast quench leaves. U is the level at which a charge gains an electron less that at which it loses one. It is given only at sites where every carrier is on or beside the defect, so its mean needn't be the difference of the mean levels. A carrier counts as spread if under about half of it lies in a sphere of 15 atoms' volume. So small a cell can't hold a shallow, hydrogen-like state. A state with no unpaired electron is spin-restricted. Some vertical levels' final states were also tried with two unpaired electrons, of parallel or opposed spins, and the lowest that is on or beside the defect counts. Each method has its own state of each charge, which is the lowest that it found before any correction, except that one with a spread carrier has to be 0.7 eV lower to count, and one with a carrier trapped elsewhere 0.5 eV. Charges that weren't tried can be lower, as the film itself can trap further carriers. A bond is any contact within 0.45 Å of the covalent radii's sum that no third atom bridges at over 80°. But two cations, or two anions, that have two N or O neighbours in common count as bonded only if they share a filled orbital near the gap. Formation energies have the Fermi level at the method's own valence edge, and exchange atoms with N₂ molecules. They leave out what the glass itself gained, where undoing the defect shows a gain. An atom's spin or share is that in its Voronoi cell. Where a state lists contacts between the film's cations, two that have an N or O neighbour in common appear only if they share a filled orbital near the gap. A real bond can be missing from that list.", "charges_tried": ["+1", "0", "−1", "−2", "−3"], "site": "2 of 6", "place_angstrom": [3.09, 8.08, 6.35], "the_host_cells_atoms_by_number_of_bonds_in_r2scan": {"Al": {"4": 19, "5": 10, "6": 1}, "Mg": {"4": 4, "5": 9, "6": 2}, "O": {"3": 37, "4": 21, "5": 2}}, "structure_before_relaxing_made_from_the_r2scan_host": {"lattice_angstrom": [[10.56, -0.087, -0.079], [-0.087, 10.398, -0.064], [-0.079, -0.064, 10.537]], "positions_angstrom": {"Al1": [5.94, 4.64, 3.95], "Al2": [5.95, 8.76, 10.22], "Al3": [5.32, 10.09, 2.38], "Al4": [1.57, 4.06, 5.1], "Al5": [8.89, 0.0, 6.68], "Al6": [9.71, 3.0, 6.85], "Al7": [7.87, 10.24, 4.1], "Al8": [3.29, 1.62, 6.0], "Al9": [7.21, 6.09, 9.44], "Al10": [3.18, 3.06, 10.16], "Al11": [3.85, 9.22, 8.39], "Al12": [7.29, 5.31, 6.71], "Al13": [7.19, 7.39, 4.43], "Al14": [5.62, 9.8, 5.71], "Al15": [7.66, 0.69, 9.35], "Al16": [1.58, 4.3, 8.34], "Al17": [3.23, 5.03, 2.87], "Al18": [1.91, 7.24, 1.39], "Al19": [8.94, 4.17, 0.92], "Al20": [9.5, 0.74, 1.58], "Al21": [7.02, 2.3, 2.41], "Al22": [2.99, 9.63, 4.07], "Al23": [2.11, 7.1, 7.51], "Al24": [0.29, 9.25, 0.01], "Al25": [0.28, 5.65, 2.69], "Al26": [8.62, 8.23, 8.34], "Al27": [1.85, 6.88, 4.58], "Al28": [1.07, 2.92, 1.7], "Al29": [1.96, 0.83, 8.61], "Al30": [5.17, 1.2, 8.77], "Mg31": [10.23, 6.02, 9.62], "Mg32": [6.69, 2.31, 6.57], "Mg33": [3.83, 2.1, 2.9], "Mg34": [4.25, 4.38, 7.03], "Mg35": [10.3, 2.08, 9.4], "Mg36": [4.41, 6.1, 9.24], "Mg37": [8.94, 4.28, 4.41], "Mg38": [4.57, 6.79, 5.51], "Mg39": [6.35, 3.65, 9.91], "Mg40": [0.56, 1.37, 4.51], "Mg41": [9.75, 6.82, 6.17], "Mg42": [5.39, 6.77, 1.65], "Mg43": [0.98, 9.42, 6.35], "Mg44": [2.75, 0.15, 0.73], "Mg45": [10.33, 8.89, 3.32], "O46": [0.87, 0.31, 9.89], "O47": [1.13, 6.06, 8.43], "O48": [6.85, 2.01, 8.51], "O49": [5.71, 8.7, 1.39], "O50": [0.41, 5.51, 4.59], "O51": [5.92, 5.77, 0.06], "O52": [4.77, 2.57, 9.85], "O53": [8.52, 5.19, 10.15], "O54": [1.61, 4.31, 2.65], "O55": [6.11, 6.34, 3.42], "O56": [0.61, 6.15, 0.96], "O57": [1.29, 9.89, 4.38], "O58": [5.68, 4.97, 5.69], "O59": [5.03, 10.1, 7.43], "O60": [9.62, 1.39, 7.53], "O61": [6.12, 9.73, 3.87], "O62": [10.45, 3.32, 0.46], "O63": [2.68, 2.33, 1.16], "O64": [8.12, 0.9, 2.69], "O65": [4.63, 2.36, 6.94], "O66": [4.52, 8.06, 9.48], "O67": [2.53, 2.45, 4.56], "O68": [10.39, 3.8, 8.21], "O69": [9.96, 8.0, 9.45], "O70": [9.0, 1.08, -0.07], "O71": [9.61, 8.75, 6.77], "O72": [0.25, 1.66, 2.55], "O73": [1.13, 7.42, 6.07], "O74": [-0.03, 3.13, 5.34], "O75": [9.53, 0.26, 4.97], "O76": [7.96, 9.85, 8.13], "O77": [8.36, 6.48, 7.75], "O78": [3.07, 4.66, 9.46], "O79": [8.13, 3.71, 6.42], "O80": [8.14, 6.05, 5.21], "O81": [3.52, 0.34, 9.36], "O82": [7.22, 0.48, 5.85], "O83": [3.3, 7.98, 4.54], "O84": [6.11, 8.03, 5.73], "O85": [5.53, 1.43, 2.25], "O86": [2.94, 5.44, 4.57], "O87": [2.28, 4.03, 6.73], "O88": [1.94, 0.85, 6.87], "O89": [2.26, 8.82, 7.86], "O90": [4.11, 0.25, 5.17], "O91": [1.86, 2.53, 9.07], "O92": [3.5, 10.23, 2.47], "O93": [10.05, 9.51, 1.48], "O94": [7.49, 3.19, 0.99], "O95": [1.05, 7.36, 3.04], "O96": [9.29, 4.79, 2.52], "O97": [6.24, 5.06, 8.22], "O98": [1.91, 8.72, 0.55], "O99": [3.41, 6.4, 1.8], "O100": [7.15, 3.38, 3.81], "O101": [6.13, 0.09, 10.0], "O102": [7.28, 7.84, 9.6], "O103": [3.73, 6.42, 7.29], "O104": [4.6, 3.99, 2.98], "O105": [8.44, 8.5, 3.86], "N106": [3.09, 8.08, 6.35]}}, "gap_in_hse06_ev": 5.35, "gap_in_r2scan_ev": 4.29, "levels": [{"charges": "+1/0", "above_valence_edge_in_hse06_ev": 2.42, "below_conduction_edge_in_hse06_ev": 2.93, "above_valence_edge_in_r2scan_ev": 1.7}, {"charges": "0/−1", "above_valence_edge_in_hse06_ev": 2.83, "below_conduction_edge_in_hse06_ev": 2.52, "above_valence_edge_in_r2scan_ev": 1.9}, {"charges": "−1/−2", "above_valence_edge_in_hse06_ev": 3.65, "below_conduction_edge_in_hse06_ev": 1.7, "above_valence_edge_in_r2scan_ev": 2.69}, {"charges": "−2/−3", "above_valence_edge_in_hse06_ev": 3.09, "below_conduction_edge_in_hse06_ev": 2.26, "above_valence_edge_in_r2scan_ev": 2.34}, {"charges": "−1/−3", "above_valence_edge_in_hse06_ev": 3.37, "below_conduction_edge_in_hse06_ev": 1.98, "above_valence_edge_in_r2scan_ev": 2.52}], "vertical_levels": [{"from_charge": "+1", "to_charge": "0", "above_valence_edge_in_hse06_ev": 4.65, "below_conduction_edge_in_hse06_ev": 0.7}, {"from_charge": "0", "to_charge": "+1", "above_valence_edge_in_hse06_ev": -0.09, "below_conduction_edge_in_hse06_ev": 5.44, "notes_on_hse06": ["Here it lies within the valence band."]}, {"from_charge": "0", "to_charge": "−1", "above_valence_edge_in_hse06_ev": 5.25, "below_conduction_edge_in_hse06_ev": 0.1}, {"from_charge": "−1", "to_charge": "0", "above_valence_edge_in_hse06_ev": 0.88, "below_conduction_edge_in_hse06_ev": 4.46}, {"from_charge": "−2", "to_charge": "−1", "above_valence_edge_in_hse06_ev": 0.44, "below_conduction_edge_in_hse06_ev": 4.91}, {"from_charge": "−2", "to_charge": "−3", "above_valence_edge_in_hse06_ev": 5.13, "below_conduction_edge_in_hse06_ev": 0.22}, {"from_charge": "−3", "to_charge": "−2", "above_valence_edge_in_hse06_ev": 1.53, "below_conduction_edge_in_hse06_ev": 3.82}], "u_by_charge_in_hse06_ev": {"0": 0.41, "−1": 0.82, "−2": -0.56}, "states_in_hse06": [{"charge": "+1", "unpaired_electrons": 2, "carriers": "on or beside the defect", "lowest_of_the_charges_tried_at_fermi_levels": "below 2.42 eV", "formation_energy_in_hse06_ev": 1.41, "formation_energy_in_r2scan_ev": 2.05, "correction_included_in_hse06_ev": 0.25, "bonds_of_the_added_N": "O at 1.23, Al at 2.14, Mg at 2.24 Å", "new_bonds_between_anions": ["O103–N106 at 1.23 Å"], "atoms_with_most_spin": [{"atom": "N106", "spin": 1.23}, {"atom": "O103", "spin": 0.57, "from_the_added_atom_angstrom": 1.2, "bonds": "N at 1.23, Mg at 2.11, Mg at 2.13 Å"}], "unpaired_electrons_tried_in_either_method": [0, 2], "starts": {"HSE06": 1, "r²SCAN": 24}, "largest_force_ev_per_angstrom": 0.013, "relaxed_positions_of_atoms_that_moved_over_0.15_angstrom": {"Al5": [8.94, 0.07, 6.82], "Al7": [8.0, 10.23, 4.21], "Al9": [7.0, 6.0, 9.51], "Al10": [3.03, 2.91, 10.05], "Al11": [3.65, 9.07, 8.3], "Al13": [7.08, 7.52, 4.36], "Al16": [1.6, 4.5, 8.3], "Al23": [0.71, 7.81, 7.86], "Al29": [1.87, 0.66, 8.49], "Al30": [5.08, 1.11, 8.68], "Mg31": [10.21, 5.77, 9.61], "Mg34": [4.46, 4.22, 7.18], "Mg36": [3.86, 6.15, 9.93], "Mg38": [4.58, 6.78, 5.22], "Mg39": [6.33, 3.49, 9.85], "Mg41": [9.44, 7.18, 5.73], "Mg43": [0.89, 9.66, 6.03], "Mg45": [10.43, 8.86, 3.18], "O47": [1.18, 6.26, 8.46], "O49": [5.86, 8.66, 1.36], "O51": [5.74, 5.74, 0.08], "O52": [4.65, 2.61, 9.62], "O55": [5.92, 6.42, 3.48], "O57": [1.34, 10.0, 4.13], "O59": [4.91, 9.98, 7.41], "O61": [6.32, 9.49, 3.84], "O65": [4.72, 2.26, 6.85], "O66": [4.28, 8.11, 9.63], "O68": [10.42, 3.98, 8.24], "O69": [10.05, 7.95, 9.3], "O71": [9.76, 8.85, 6.97], "O73": [0.87, 7.61, 6.0], "O75": [9.66, 0.26, 5.14], "O77": [8.42, 6.59, 7.49], "O78": [2.75, 4.6, 9.7], "O80": [7.98, 6.03, 5.03], "O87": [2.44, 4.2, 6.77], "O88": [1.96, 0.9, 6.7], "O89": [1.88, 9.14, 7.95], "O90": [4.21, 0.21, 5.04], "O91": [1.78, 2.42, 8.92], "O92": [3.62, 10.09, 2.36], "O93": [9.9, 9.48, 1.42], "O97": [6.44, 4.88, 8.22], "O99": [3.38, 6.41, 1.62], "O102": [7.15, 7.75, 9.49], "O103": [4.09, 6.19, 7.81], "O105": [8.63, 8.44, 4.12], "N106": [3.71, 7.21, 7.24]}}, {"charge": "0", "unpaired_electrons": 1, "carriers": "on or beside the defect", "lowest_of_the_charges_tried_at_fermi_levels": "above 2.42 eV and below 2.83 eV", "formation_energy_in_hse06_ev": 3.82, "formation_energy_in_r2scan_ev": 3.76, "bonds_of_the_added_N": "O at 1.34, Al at 1.88, Al at 1.93 Å", "new_bonds_between_anions": ["O59–N106 at 1.34 Å"], "atoms_with_most_spin": [{"atom": "N106", "spin": 0.68}, {"atom": "O59", "spin": 0.24, "from_the_added_atom_angstrom": 1.3, "bonds": "N at 1.34, Al at 1.83, Mg at 2.23 Å"}], "other_minima": [{"uncorrected_energy_over_this_in_hse06_ev": 0.13, "unpaired_electrons": 1}], "unpaired_electrons_tried_in_either_method": [1, 3], "starts": {"HSE06": 2, "r²SCAN": 27}, "largest_force_ev_per_angstrom": 0.034, "relaxed_positions_of_atoms_that_moved_over_0.15_angstrom": {"Al4": [1.41, 4.02, 5.08], "Al6": [9.56, 2.95, 6.86], "Al10": [3.07, 3.18, 10.21], "Al11": [3.72, 9.08, 8.57], "Al13": [7.3, 7.29, 4.34], "Al14": [5.64, 9.74, 5.47], "Al30": [5.2, 1.23, 9.3], "Mg32": [6.48, 2.22, 6.7], "Mg34": [4.0, 4.55, 6.46], "Mg36": [4.46, 5.96, 9.11], "Mg38": [4.62, 6.94, 5.53], "O47": [0.93, 6.04, 8.29], "O48": [6.8, 2.08, 8.73], "O52": [4.69, 2.71, 10.02], "O55": [6.28, 6.27, 3.27], "O58": [5.71, 5.2, 5.61], "O59": [5.07, 11.05, 7.5], "O60": [9.47, 1.34, 7.54], "O65": [4.6, 2.74, 6.31], "O67": [2.36, 2.44, 4.52], "O74": [-0.18, 3.12, 5.34], "O78": [2.88, 4.76, 9.52], "O79": [7.98, 3.66, 6.46], "O81": [3.57, 0.27, 9.51], "O84": [6.21, 8.02, 5.55], "O87": [2.11, 4.06, 6.69], "O89": [2.13, 8.78, 8.01], "O101": [6.22, 0.02, 10.1], "N106": [4.88, 9.75, 7.25]}}, {"charge": "−1", "unpaired_electrons": 0, "carriers": "on or beside the defect", "lowest_of_the_charges_tried_at_fermi_levels": "above 2.83 eV and below 3.37 eV", "formation_energy_in_hse06_ev": 6.65, "formation_energy_in_r2scan_ev": 5.65, "correction_included_in_hse06_ev": 0.12, "bonds_of_the_added_N": "O at 1.47, Al at 1.80, Al at 1.92, Mg at 2.02 Å", "new_bonds_between_anions": ["O103–N106 at 1.46 Å"], "other_minima": [{"uncorrected_energy_over_this_in_hse06_ev": 0.33, "unpaired_electrons": 0}], "unpaired_electrons_tried_in_either_method": [0, 2], "starts": {"HSE06": 2, "r²SCAN": 37}, "largest_force_ev_per_angstrom": 0.034, "relaxed_positions_of_atoms_that_moved_over_0.15_angstrom": {"Al10": [3.05, 2.96, 10.07], "Al11": [3.75, 8.99, 8.25], "Al23": [1.74, 7.42, 7.53], "Al29": [1.91, 0.63, 8.5], "Al30": [5.1, 1.06, 8.8], "Mg34": [4.4, 4.32, 7.09], "Mg36": [4.09, 6.13, 9.6], "Mg43": [0.73, 9.62, 6.16], "O47": [1.01, 6.14, 8.36], "O52": [4.66, 2.56, 9.72], "O57": [1.3, 9.94, 4.23], "O66": [4.3, 8.13, 9.7], "O71": [9.48, 8.74, 6.83], "O73": [0.96, 7.61, 5.95], "O78": [2.8, 4.64, 9.64], "O87": [2.37, 4.18, 6.77], "O88": [1.89, 0.94, 6.73], "O89": [1.87, 9.16, 7.93], "O91": [1.83, 2.42, 8.94], "O97": [6.46, 4.75, 8.22], "O102": [7.1, 7.77, 9.52], "O103": [4.38, 6.23, 7.66], "N106": [3.52, 7.35, 7.28]}}, {"charge": "−2", "unpaired_electrons": 1, "carriers": "on or beside the defect", "formation_energy_in_hse06_ev": 10.3, "formation_energy_in_r2scan_ev": 8.35, "correction_included_in_hse06_ev": 0.62, "bonds_of_the_added_N": "Al at 1.85, Al at 1.93, Al at 1.93 Å", "atoms_with_most_spin": [{"atom": "N106", "spin": 0.8}], "other_minima": [{"uncorrected_energy_over_this_in_hse06_ev": 0.17, "unpaired_electrons": 1}], "unpaired_electrons_tried_in_either_method": [1], "starts": {"HSE06": 2, "r²SCAN": 25}, "largest_force_ev_per_angstrom": 0.021, "relaxed_positions_of_atoms_that_moved_over_0.15_angstrom": {"Al1": [6.04, 4.81, 3.92], "Al4": [1.43, 3.96, 5.15], "Al6": [9.51, 2.98, 6.92], "Al8": [3.27, 1.72, 6.12], "Al10": [3.09, 3.1, 10.33], "Al11": [3.78, 9.03, 8.47], "Al13": [7.37, 7.36, 4.28], "Al15": [7.69, 0.8, 9.1], "Al24": [0.35, 9.32, -0.11], "Al29": [2.26, 0.93, 8.53], "Al30": [5.03, 1.29, 9.13], "Mg32": [6.47, 2.37, 6.47], "Mg33": [4.18, 2.32, 3.68], "Mg34": [4.01, 4.6, 6.23], "Mg36": [4.44, 5.93, 9.14], "Mg38": [4.73, 7.32, 6.01], "Mg45": [10.42, 8.85, 3.15], "O46": [0.94, 0.32, 9.71], "O47": [1.02, 5.96, 8.4], "O48": [6.59, 2.09, 8.49], "O52": [4.72, 2.61, 10.23], "O55": [6.41, 6.37, 3.17], "O58": [5.74, 5.38, 5.59], "O59": [4.76, 9.17, 7.05], "O60": [9.18, 1.42, 7.66], "O63": [2.57, 2.21, 1.18], "O65": [3.92, 1.58, 7.77], "O66": [4.57, 7.9, 9.51], "O67": [2.31, 2.43, 4.58], "O74": [-0.19, 3.1, 5.43], "O76": [7.78, 9.77, 8.04], "O78": [2.95, 4.7, 9.64], "O79": [7.99, 3.76, 6.45], "O81": [3.58, 0.09, 9.58], "O83": [3.31, 7.88, 4.66], "O84": [6.46, 8.07, 5.6], "O85": [5.47, 1.46, 2.45], "O86": [2.89, 5.29, 4.6], "O88": [1.71, 0.85, 6.82], "O89": [2.15, 8.7, 7.97], "O90": [4.71, 2.83, 5.61], "O92": [3.5, 9.98, 2.51], "O104": [4.68, 4.14, 2.98], "O105": [8.56, 8.53, 3.71], "N106": [4.01, 10.63, 5.16]}}, {"charge": "−3", "unpaired_electrons": 0, "lowest_of_the_charges_tried_at_fermi_levels": "above 3.37 eV", "formation_energy_in_hse06_ev": 13.38, "formation_energy_in_r2scan_ev": 10.69, "correction_included_in_hse06_ev": 1.37, "bonds_of_the_added_N": "Al at 1.80, Al at 1.86, Al at 1.88, Mg at 2.29 Å", "unpaired_electrons_tried_in_either_method": [0], "starts": {"HSE06": 1, "r²SCAN": 15}, "largest_force_ev_per_angstrom": 0.035, "relaxed_positions_of_atoms_that_moved_over_0.15_angstrom": {"Al1": [6.05, 4.82, 3.92], "Al3": [5.36, 9.96, 2.45], "Al4": [1.45, 4.01, 5.17], "Al5": [8.86, 0.13, 6.75], "Al6": [9.58, 3.17, 6.95], "Al8": [3.33, 1.59, 6.15], "Al11": [3.79, 9.11, 8.51], "Al12": [7.26, 5.51, 6.64], "Al13": [7.13, 7.65, 4.27], "Al14": [5.57, 9.86, 5.92], "Al29": [2.14, 0.98, 8.53], "Al30": [5.0, 1.13, 8.98], "Mg32": [6.59, 2.42, 6.5], "Mg33": [4.34, 2.14, 3.88], "Mg34": [4.02, 4.49, 6.34], "Mg36": [4.46, 5.95, 9.05], "Mg38": [4.61, 7.01, 5.59], "Mg39": [6.21, 3.61, 10.0], "Mg40": [0.63, 1.36, 4.67], "Mg41": [9.51, 7.24, 5.87], "Mg44": [2.82, 0.13, 0.9], "Mg45": [10.48, 8.87, 3.15], "O46": [0.83, 0.3, 9.63], "O47": [1.27, 6.09, 8.6], "O48": [6.6, 2.04, 8.48], "O50": [0.42, 5.42, 4.46], "O52": [4.75, 2.43, 10.23], "O55": [6.18, 6.48, 3.25], "O58": [5.7, 5.31, 5.6], "O59": [5.06, 9.94, 7.63], "O60": [9.27, 1.6, 7.67], "O61": [6.48, 9.39, 3.68], "O62": [10.38, 3.21, 0.56], "O63": [2.57, 2.16, 1.12], "O65": [3.73, 1.78, 7.87], "O66": [4.55, 7.91, 9.47], "O67": [2.37, 2.47, 4.67], "O68": [10.36, 3.92, 8.29], "O71": [9.66, 8.94, 6.85], "O73": [0.98, 7.33, 6.04], "O74": [-0.16, 3.19, 5.45], "O75": [9.5, 0.45, 5.1], "O77": [8.42, 6.63, 7.59], "O79": [8.03, 3.87, 6.44], "O80": [8.07, 6.16, 5.06], "O81": [3.46, 0.11, 9.61], "O85": [5.59, 1.34, 2.57], "O87": [2.14, 4.13, 6.78], "O88": [1.67, 0.87, 6.81], "O89": [2.31, 8.73, 7.74], "O90": [4.79, 2.79, 5.75], "O91": [1.72, 2.6, 9.19], "O92": [3.58, 9.86, 2.47], "O97": [6.28, 5.23, 8.17], "O105": [8.74, 8.5, 4.08], "N106": [4.1, 10.65, 5.09]}}]}